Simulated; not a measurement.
{"formula": "CaAg2F8", "space_group": "P4/mcc", "property": "spin–orbit splittings at the band edges", "method": {"name": "r²SCAN with spin–orbit coupling", "program": "dft", "known_error": "In our tests on 11 semiconductors with no atom heavier than tellurium, r²SCAN's split-off energies were typically 5% under the measured ones (in Carrier and Wei, arXiv:cond-mat/0403409), while its gaps are usually too narrow, and its spin splittings have had only one test against measurement (Sakano et al., arXiv:1205.3005)."}, "notes": ["The bands, and so the gap, were made self-consistent with spin–orbit coupling, with no atom moved.", "The crystal has an inversion, which with time reversal keeps every level twofold, so no band's spins are split.", "The remaining notes are on the crystal's structure and ground state.", "In our tests on oxides and fluorides of Cu or Ag that is beyond divalent, the gap in r²SCAN was typically 45 to 65% narrower than HSE06's, which may itself be too wide."], "structure": {"cell": {"a": 5.583, "c": 10.602}, "sites": [["Ag", "4e", 0, 0.5, 0], ["Ca", "2a", 0, 0, 0.25], ["F", "16n", 0.1594, 0.3081, 0.1251]], "relaxed_in": "r²SCAN", "starting_structure": "a guess, made by putting other elements into another crystal's structure, and relaxing or resizing it with learned potentials"}, "values": {"r²SCAN_gap_without_the_coupling_eV": 1.8, "r²SCAN_gap_with_the_coupling_eV": 1.79, "valence_top_at": "Γ", "conduction_bottom_at": "M", "valence_spin_splitting_meV": 0, "valence_spin_splitting_coefficient_α_eV_Å": 0, "conduction_spin_splitting_meV": 0, "conduction_spin_splitting_coefficient_α_eV_Å": 0}, "ground_state": {"method": "r²SCAN", "program": "dft", "energy_above_hull_meV_per_atom": 0, "magnetic_order": "none"}, "notes_on_the_results": {"notes": ["Without the coupling, neither edge is a threefold level that lies clear of the other bands, so no split-off energy is given."]}, "run_times": {"this_property": ["r²SCAN+SOC single point with band energies (22 atoms, 36 k-points, with a search for the band edges over many further k-points): 15 s on 16 vCPUs (AMD EPYC)."]}}